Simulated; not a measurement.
{"formula": "CaV4O6", "space_group": "P2_1/m", "property": "refractive index and optical absorption", "method": {"name": "r²SCAN+U by independent particles, moved to HSE06's gap, without excitons, local fields, phonons or spin–orbit coupling", "program": "dft", "known_error": "We have no test on magnets, and in our tests on 54 other crystals with direct gaps over 1.2 eV, it missed the refractive index measured below the gap by 3% on average."}, "notes": ["Those differ slightly, which adds to the error of any difference between the runs, and can by itself fail a check.", "HSE06 can hold up moments and open a false gap in a compound that is really a metal, as many with one d electron or a mixed valence are.", "The onsets share the error of HSE06's gap. In our tests on seven magnetic oxides of Ti or V, HSE06's gap was 0.9 to 2.2 eV wider than the measured one.", "The remaining notes are on the crystal's structure and ground state.", "In our tests on oxides, the gap in r²SCAN with a U missed measured ones by 0.5 eV on average, and was about as often too wide as too narrow.", "r²SCAN+U can choose the wrong magnetic order, or give one to a crystal that really has none.", "With a U, an order of the d orbitals can distort a crystal far more than it really does."], "caution": "Some of these results are doubtful; see the notes after them.", "values": {"refractive_index_at_long_wavelengths": 3.14, "electronic_permittivity": 10.4, "refractive_index_at_589_nm": 1.03, "refractive_index_at_589_nm_by_polarisation": {"at 17° from c": 0.34, "along b": 0.46, "at 33° from a": 2.29}, "birefringence_at_long_wavelengths": 1.757, "birefringence_at_589_nm": 1.951, "abbe_number": null, "onset_of_direct_absorption_at_1_per_μm_eV": 0.68, "onset_above_band_gap_eV": 0.18, "onset_of_direct_absorption_at_10_per_μm_eV": 0.8, "direct_absorption_at_589_nm_per_μm": 5.5, "efficiency_of_an_ideal_solar_cell_0.5_μm_thick_by_direct_absorption_percent": 12.2}, "structure": {"cell": {"a": 3.039, "b": 15.339, "c": 5.14, "beta": 106.02}, "sites": [["Ca", "2e", 0.1485, 0.25, 0.3141], ["V", "4f", 0.0978, 0.6344, 0.1856], ["V", "4f", 0.3774, 0.5425, 0.7165], ["O", "2a", 0, 0, 0], ["O", "2e", 0.8133, 0.25, 0.6637], ["O", "4f", 0.2633, 0.0825, 0.5481], ["O", "4f", 0.4629, 0.6551, 0.9112]], "relaxed_in": "r²SCAN+U (U = 1 eV on V)", "starting_structure": "a calculated one from the Materials Project"}, "ground_state": {"method": "r²SCAN+U", "program": "dft", "energy_above_hull_meV_per_atom": 17, "magnetic_order": "antiferromagnetic"}, "notes_on_the_results": {"notes": ["Every transition is moved up by 0.43 eV, which makes the least direct gap 0.68 eV, as in HSE06. The band gap in HSE06 is 0.50 eV, and without phonons nothing is absorbed between the two.", "The transition across r²SCAN+U's least direct gap is weak: its Kane energy 2|p|²/m is 0.03 eV, as a mean over polarisations. No transition at that point up to 3.0 eV higher has a mean Kane energy of 1 eV.", "Some polarisation reaches 1 per μm at 0.68 eV, and at 1.19 eV all of them do, a spread of 0.51 eV. The first polarisation lies along b and the last at 38° from a, 90° apart. In between, the strongest absorption falls back to 0.67 per μm, at 1.00 eV.", "Up to 8 eV, the mean ε₂, smoothed, has peaks of 17 at 1.2 eV and 3.4 at 5.0 eV.", "Light of 589 nm lies above the direct gap, so the index there is the real part of a complex one, which we haven't tested and which can change fast with the wavelength. The mean index rises by 0.5834 from 656 to 486 nm, for an Abbe number of 0.1, which doesn't count, since the crystal absorbs at or near those wavelengths.", "The mean indices, the absorption, its onsets and the efficiency are from n and k averaged over the three principal polarisations, whose permittivities are the eigenvalues of the complex tensor. The electronic permittivity is the mean of those eigenvalues in the static limit, and so needn't be the mean index squared. At 589 nm the three polarisations have indices of 0.34, 0.46 and 2.29, and coefficients 4πk/λ of 11, 4.6 and 1.1 per μm. The onsets that are given for single polarisations are for linear ones, which needn't be these. Where the polarisations differ much, a real film or powder can be far from their mean, depending on its grains' size and orientation. Strong transitions at lower photon energies push at least one polarisation's ε₁ near or below zero there. Local fields and those transitions' lifetimes would move and weaken that resonance, so the values at this wavelength are only rough.", "Sunlight (AM1.5G) offers 66.7 mA/cm² above the band gap of 0.50 eV, of which a film 500 nm thick on a mirror, with no reflection at its front, absorbs 55.7 by direct transitions. With only the radiative loss of a perfect absorber with that gap, a film's efficiency would be 12.2%. That is as uncertain as the absorption near the edge.", "The shift exceeds the gap that it corrects, so the strength of the absorption near the edge is uncertain. Where that absorption is strong, the index is uncertain too, even at long wavelengths. In a magnet one shift for all transitions is crude, and those within an ion's own shell, which colour many such crystals, are missing.", "The remaining notes are on the crystal's structure and ground state.", "The crystal's relaxation began in space group Cmcm with 22 atoms in the primitive cell, and didn't keep that symmetry."]}, "run_times": {"this_property": ["HSE06 single point with band energies, 2 runs (44 atoms, 16 k-points, spin-polarised): 60 s (bands at 1 k-point) and 1.9 min (bands at 5 k-points) on 32 vCPUs.", "PBEsol+U single point (44 atoms, 9 k-points, spin-polarised): 38 s on 4 vCPUs (Intel Xeon Platinum 8375C).", "PBEsol+U single point (44 atoms, 9 k-points, spin-polarised): 44 s on 16 vCPUs (Intel Xeon).", "PBEsol+U search for the lowest filling of the orbitals (44 atoms, 9 k-points, spin-polarised, light settings): 3.5 min on 16 vCPUs (AMD EPYC).", "HSE06 single point with band energies (44 atoms, 16 k-points, bands at 1 k-point, spin-polarised): 29 min on 32 vCPUs (AMD EPYC).", "r²SCAN+U single point with independent-particle optics, 2 runs (44 atoms, 84 k-points, spin-polarised): 2.0 min (1 k-point for the optics, 149 empty bands) and 1.7 h (210 empty bands) on 16 vCPUs (AMD EPYC).", "Together these used 46 vCPU-hours."]}}